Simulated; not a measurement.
{"title": "The residual resistivity of Mo (bcc) with Br on sites of Mo, 3.0 for each 100 of all its sites", "composition, at.%": {"Mo": 97.0, "Br": 3.0}, "the perfect crystal": "Mo (bcc), Im-3m (229)", "series": ["The residual resistivity of Mo (bcc) with Br on sites of Mo", "The residual resistivity of Mo (bcc) with defects, about 3 for each 100 of all the crystal's sites", "The residual resistivity of metals with Br on sites of the host, about 3 for each 100 of all the crystal's sites"], "method": "The Kubo–Greenwood formula, summed by our own script on the levels and velocities of plane-wave PAW DFT in VASP 6.6.1, in r²SCAN, PBEsol and LDA, all on structures that PBEsol relaxed at 400 eV on 2×2×2 k-points. Each method has one self-consistent run on each cell, on 8 other inequivalent k-points, at 400 eV, with a Gaussian smearing of 0.1 eV and the PBE PAW datasets Br and Mo. The runs have no spin, and no moments were tried. A periodic cell conducts perfectly by itself, so each one's conductivity, as a mean over directions, was summed with an added scattering rate η of 0.1 to 0.5 eV (a Lorentzian's half width), and fitted to 1/(ρ + aη) + cη. The result is the cells' mean ρ, and the extrapolation is our own. The atoms are at rest, so it leaves out phonons, as well as grain boundaries, surfaces, spin–orbit coupling and localisation beyond the cell.", "structures found by": "Three supercells of different shapes each had 200 Mo sites. In each, 6 random Mo atoms were replaced by Br. Each cell was shaken and relaxed on the learned potential PET-MAD, and PBEsol then relaxed its atoms and its cell. The disorder is frozen in, and wasn't annealed. We didn't calculate whether the crystal would hold so much, or would hold it in this form, so a real film may instead have other defects, clusters or a second phase.", "our tests": "We compared about 680 of our results with about 3 defects for each 100 sites, in PBEsol, with the dilute limit by another method and program, which they needn't match exactly. In hosts with ample carriers, about 530 defects with no spin gave a median of 0.99 times that limit, with four fifths between 0.78 and 1.22 times, and all between 0.3 and 2.5. Another 70 weak scatterers, whose limit is under 5 µΩ·cm, gave 0.8 to 2.3 times, and 34 that were run with spin 0.2 to 1.9. In semimetals and other hosts with few carriers, 46 gave 0.1 to 3.3 times. That leaves out the cases that we call unresolved and ten whose guests lay in another place, and no larger amount was compared. The functionals share these errors, so their spread is no bound on them.", "lab check": "This method narrowly passed its lab check on crystals. r²SCAN (or PBEsol, for three with moments) was off by a factor of 1.32 on average, where our limit for passing is 1.35, against the measured residual resistivities of 21 crystals with 2 to 26% of vacancies or solutes. It gave 0.6 to 1.3 times the measured value, but 3.5 times for one nitride whose perfect crystal is unstable. It put in the right order all ten pairs that differ only in amount, and whose measured values differ by over 20%. None had interstitials or exchanged atoms, and none was of NiAl, TiN, Ru, Mo, Rh or Ir.", "results": {"r²SCAN": {"the residual resistivity, in µΩ·cm": 29.5, "the same from each cell alone, µΩ·cm": [33.3, 27.2, 28.1], "the same from η of 0.2 to 0.6 eV, µΩ·cm": 31.3, "the same for the perfect crystal, which should give zero, µΩ·cm": 0.1, "states at the Fermi level, per eV and atom": 0.56, "the perfect crystal's states there": 0.52}, "PBEsol": {"the residual resistivity, in µΩ·cm": 27.7, "the same from each cell alone, µΩ·cm": [31.2, 25.8, 26.0], "the same from η of 0.2 to 0.6 eV, µΩ·cm": 29.6, "the same for the perfect crystal, which should give zero, µΩ·cm": 0.1, "states at the Fermi level, per eV and atom": 0.6, "the perfect crystal's states there": 0.57}, "LDA": {"the residual resistivity, in µΩ·cm": 27.2, "the same from each cell alone, µΩ·cm": [30.4, 25.3, 25.9], "the same from η of 0.2 to 0.6 eV, µΩ·cm": 29.1, "the same for the perfect crystal, which should give zero, µΩ·cm": 0.1, "states at the Fermi level, per eV and atom": 0.61, "the perfect crystal's states there": 0.57}}, "the methods' range, as % of their mean": 8, "the resistivity over the number of defects for each 100 of all the sites, µΩ·cm": {"r²SCAN": 9.8, "PBEsol": 9.2, "LDA": 9.1}, "each element's rough share of the states at the Fermi level within the atoms' spheres, in r²SCAN, %": {"Mo": 99, "Br": 1}, "the relaxed cells, in PBEsol": {"density, g/cm³": 10.4, "the perfect crystal's density, g/cm³": 10.5, "swelling over the perfect crystal with as many sites, % by volume (unsure by 0.5 points or more)": 0.2, "the largest principal strain of any cell against the perfect crystal, at equal volumes, % (unsure by up to 2 points)": 0.1, "rms move of the atoms from their sites, Å": 0.03, "shortest and typical distance from an atom of the first element to the nearest of the second, Å": {"Br–Br": [3.0, 5.26], "Br–Mo": [2.54, 2.67], "Mo–Mo": [2.62, 2.68]}}, "the first cell": {"vectors, Å": [[-3.123, -6.245, -12.493], [3.127, -12.491, 6.246], [-14.07, -1.559, 4.687]], "atoms, Å": [["Br", -7.84, -10.94, -4.71], ["Br", -9.35, -15.59, -0.01], ["Br", -4.71, -10.95, 1.56], ["Br", -12.48, -6.23, 3.13], ["Br", -9.5, -3.23, 3.17], ["Br", -7.71, -1.46, 1.53], ["Mo", -9.38, -18.67, -3.12], ["Mo", -7.81, -17.11, -4.69], ["Mo", -6.24, -15.61, -6.25], ["Mo", -6.24, -18.71, -3.12], ["Mo", -4.68, -17.17, -4.68], ["Mo", -3.12, -15.61, -6.25], ["Mo", -1.57, -14.05, -7.81], ["Mo", -1.56, -17.18, -4.68], ["Mo", -14.06, -14.06, -4.67], ["Mo", -12.51, -12.49, -6.24], ["Mo", -14.07, -17.17, -1.57], ["Mo", -12.51, -15.61, -3.13], ["Mo", -10.94, -14.05, -4.7], ["Mo", -9.39, -12.49, -6.26], ["Mo", -7.81, -10.92, -7.87], ["Mo", -6.23, -9.37, -9.37], ["Mo", -4.67, -7.82, -10.93], ["Mo", -12.5, -18.74, 0.0], ["Mo", -10.94, -17.19, -1.58], ["Mo", -9.39, -15.61, -3.16], ["Mo", -7.8, -14.1, -4.68], ["Mo", -6.24, -12.5, -6.24], ["Mo", -4.69, -10.93, -7.81], ["Mo", -3.13, -9.36, -9.36], ["Mo", -7.8, -17.17, -1.56], ["Mo", -6.24, -15.61, -3.11], ["Mo", -4.68, -14.05, -4.7], ["Mo", -3.11, -12.49, -6.25], ["Mo", -1.55, -10.93, -7.81], ["Mo", -4.68, -17.18, -1.57], ["Mo", -3.12, -15.61, -3.12], ["Mo", -1.56, -14.05, -4.68], ["Mo", 0.0, -15.61, -3.12], ["Mo", -15.63, -9.37, -6.24], ["Mo", -14.08, -7.81, -7.79], ["Mo", -14.07, -10.93, -4.68], ["Mo", -12.51, -9.36, -6.19], ["Mo", -10.93, -7.83, -7.75], ["Mo", -14.07, -14.05, -1.56], ["Mo", -12.5, -12.5, -3.11], ["Mo", -10.99, -10.93, -4.67], ["Mo", -9.39, -9.36, -6.25], ["Mo", -7.8, -7.8, -7.8], ["Mo", -6.24, -6.24, -9.36], ["Mo", -12.56, -15.62, 0.01], ["Mo", -10.93, -14.04, -1.58], ["Mo", -9.39, -12.5, -3.11], ["Mo", -6.24, -9.35, -6.26], ["Mo", -4.69, -7.81, -7.8], ["Mo", -3.12, -6.24, -9.37], ["Mo", -10.94, -17.19, 1.57], ["Mo", -7.8, -14.04, -1.56], ["Mo", -6.25, -12.51, -3.11], ["Mo", -4.63, -10.92, -4.69], ["Mo", -3.12, -9.37, -6.25], ["Mo", -1.57, -7.8, -7.8], ["Mo", -7.81, -17.18, 1.58], ["Mo", -6.2, -15.63, 0.0], ["Mo", -4.69, -14.05, -1.58], ["Mo", -3.12, -12.49, -3.13], ["Mo", -1.56, -10.92, -4.69], ["Mo", -3.11, -15.62, 0.0], ["Mo", -1.58, -14.05, -1.56], ["Mo", -0.01, -12.49, -3.12], ["Mo", 0.01, -15.61, 0.0], ["Mo", -14.07, -7.81, -4.67], ["Mo", -12.51, -6.3, -6.24], ["Mo", -14.06, -10.93, -1.56], ["Mo", -12.51, -9.37, -3.12], ["Mo", -10.92, -7.81, -4.67], ["Mo", -9.39, -6.25, -6.26], ["Mo", -12.5, -12.49, 0.0], ["Mo", -10.94, -10.92, -1.56], ["Mo", -9.38, -9.35, -3.11], ["Mo", -7.8, -7.75, -4.68], ["Mo", -6.26, -6.24, -6.25], ["Mo", -4.69, -4.68, -7.81], ["Mo", -12.51, -15.61, 3.14], ["Mo", -10.95, -14.04, 1.57], ["Mo", -9.39, -12.44, 0.01], ["Mo", -7.8, -10.93, -1.52], ["Mo", -6.24, -9.36, -3.13], ["Mo", -4.68, -7.8, -4.69], ["Mo", -3.13, -6.25, -6.24], ["Mo", -9.39, -15.61, 3.18], ["Mo", -7.81, -14.05, 1.57], ["Mo", -6.26, -12.5, 0.01], ["Mo", -4.68, -10.93, -1.62], ["Mo", -3.11, -9.36, -3.12], ["Mo", -1.55, -7.8, -4.67], ["Mo", -6.27, -15.62, 3.12], ["Mo", -4.68, -14.1, 1.55], ["Mo", -3.12, -12.5, -0.01], ["Mo", -1.56, -10.93, -1.56], ["Mo", 0.0, -9.38, -3.13], ["Mo", -1.56, -14.05, 1.56], ["Mo", 0.01, -12.49, -0.01], ["Mo", 1.57, -14.06, 1.57], ["Mo", -15.63, -6.23, -3.13], ["Mo", -14.07, -7.81, -1.57], ["Mo", -12.51, -6.25, -3.12], ["Mo", -12.51, -9.36, 0.0], ["Mo", -10.93, -7.81, -1.57], ["Mo", -9.39, -6.23, -3.13], ["Mo", -7.8, -4.69, -4.68], ["Mo", -12.5, -12.5, 3.12], ["Mo", -10.95, -10.93, 1.57], ["Mo", -9.4, -9.36, 0.01], ["Mo", -7.81, -7.81, -1.55], ["Mo", -6.26, -6.23, -3.11], ["Mo", -4.69, -4.68, -4.68], ["Mo", -10.94, -14.05, 4.69], ["Mo", -9.39, -12.5, 3.14], ["Mo", -7.87, -10.92, 1.58], ["Mo", -6.27, -9.35, 0.0], ["Mo", -4.69, -7.81, -1.58], ["Mo", -3.14, -6.25, -3.13], ["Mo", -1.56, -4.68, -4.69], ["Mo", -9.4, -15.62, 6.25], ["Mo", -7.81, -14.04, 4.68], ["Mo", -6.27, -12.5, 3.11], ["Mo", -3.12, -9.36, -0.01], ["Mo", -1.57, -7.82, -1.55], ["Mo", -4.69, -14.05, 4.62], ["Mo", -3.12, -12.5, 3.13], ["Mo", -1.51, -10.92, 1.57], ["Mo", 0.0, -9.37, 0.0], ["Mo", -1.57, -14.04, 4.67], ["Mo", 0.0, -12.5, 3.13], ["Mo", -12.5, -12.5, 6.24], ["Mo", -14.07, -4.68, -1.56], ["Mo", -14.08, -7.81, 1.56], ["Mo", -12.51, -6.25, -0.04], ["Mo", -10.93, -4.67, -1.54], ["Mo", -12.52, -9.43, 3.12], ["Mo", -10.94, -7.83, 1.54], ["Mo", -9.39, -6.26, -0.01], ["Mo", -7.82, -4.69, -1.56], ["Mo", -6.25, -3.14, -3.13], ["Mo", -10.94, -10.93, 4.69], ["Mo", -9.4, -9.37, 3.13], ["Mo", -7.8, -7.82, 1.56], ["Mo", -6.26, -6.23, 0.0], ["Mo", -4.7, -4.67, -1.56], ["Mo", -3.14, -3.12, -3.13], ["Mo", -10.97, -14.03, 7.8], ["Mo", -9.38, -12.49, 6.26], ["Mo", -7.8, -10.93, 4.69], ["Mo", -6.26, -9.37, 3.14], ["Mo", -4.67, -7.76, 1.55], ["Mo", -3.14, -6.24, 0.01], ["Mo", -1.62, -4.69, -1.56], ["Mo", -7.88, -14.05, 7.8], ["Mo", -6.25, -12.48, 6.24], ["Mo", -4.68, -10.92, 4.74], ["Mo", -3.12, -9.36, 3.14], ["Mo", -1.55, -7.8, 1.56], ["Mo", -0.01, -6.26, 0.01], ["Mo", -3.12, -12.49, 6.26], ["Mo", -1.56, -10.92, 4.68], ["Mo", 0.02, -9.37, 3.12], ["Mo", 0.0, -12.48, 6.24], ["Mo", 1.57, -10.92, 4.68], ["Mo", -14.09, -4.68, 1.55], ["Mo", -10.97, -4.71, 1.56], ["Mo", -9.39, -3.13, -0.05], ["Mo", -12.5, -9.37, 6.25], ["Mo", -10.93, -7.81, 4.7], ["Mo", -9.31, -6.32, 3.12], ["Mo", -7.82, -4.74, 1.56], ["Mo", -6.24, -3.12, -0.02], ["Mo", -10.94, -10.92, 7.81], ["Mo", -9.39, -9.37, 6.24], ["Mo", -7.79, -7.83, 4.69], ["Mo", -6.25, -6.24, 3.12], ["Mo", -4.68, -4.69, 1.56], ["Mo", -3.12, -3.12, 0.0], ["Mo", -1.57, -1.56, -1.56], ["Mo", -9.38, -12.48, 9.39], ["Mo", -7.82, -10.93, 7.8], ["Mo", -6.27, -9.35, 6.24], ["Mo", -4.69, -7.79, 4.68], ["Mo", -3.12, -6.24, 3.12], ["Mo", -1.56, -4.68, 1.56], ["Mo", -0.01, -3.12, 0.01], ["Mo", -1.57, -7.81, 4.68], ["Mo", -0.01, -6.25, 3.13], ["Mo", -12.6, -3.04, 3.13], ["Mo", -12.52, -6.25, 6.3], ["Mo", -10.94, -4.68, 4.69], ["Mo", -7.81, -4.7, 4.71], ["Mo", -6.19, -3.11, 3.12], ["Mo", -4.61, -1.57, 1.55], ["Mo", -0.02, -18.72, -6.24]]}, "run_times": ["relaxations with the learned potential PET-MAD, and not DFT, 4 runs (200 atoms): 31 to 41 s each on 4 vCPUs (AMD EPYC).", "PBEsol relaxation, in VASP, 8 runs (200 atoms): 509 to 3,022 s each on 32 vCPUs (AMD EPYC, Intel Xeon).", "r²SCAN single point with optical matrix elements, in VASP, 6 runs (200 atoms): 2,181 to 3,155 s each on 32 vCPUs (AMD EPYC).", "PBEsol single point with optical matrix elements, in VASP, 6 runs (200 atoms): 1,168 to 3,631 s each on 32 vCPUs (AMD EPYC, Intel Xeon).", "LDA single point with optical matrix elements, in VASP, 6 runs (200 atoms): 1,130 to 2,719 s each on 32 vCPUs (AMD EPYC, Intel Xeon)."]}